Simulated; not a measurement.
{"material": "amorphous Ge₂₅Sb₅Te₅₃S₁₇", "nominal_atomic_percent": {"Ge": 25.0, "S": 17.0, "Sb": 5.0, "Te": 53.0}, "how_its_cells_were_made": "A learned potential (a NEP) cooled 6 melts of about 100 atoms (starting temperature 1200 K) at 0.7 K/ps, under 0.3 GPa, and another, PET-MAD, annealed them. VASP, in r²SCAN+rVV10 without spin, then relaxed each glass's atoms and volume at 0 K. The melts were cooled under a load, which was chosen to bring six trial glasses near their measured densities. So fast a quench leaves more disorder than a real glass has, and the composition may really crystallise or unmix.", "cell": "Number 2 of 6. One cell's values scatter about the glass's.", "atoms_in_the_cell": {"Ge": 25, "S": 17, "Sb": 6, "Te": 54}, "structure": {"method": "A learned potential's quench, last relaxed in r²SCAN+rVV10 by our DFT code.", "cubic_cell_side_angstrom": 14.944, "positions_angstrom": {"Ge": [[8.44, 4.08, 6.87], [7.88, 11.73, 0.71], [12.83, 5.46, 13.88], [4.7, 10.05, 12.26], [7.44, 8.81, 7.58], [3.93, 14.59, 0.09], [14.29, 1.65, 6.77], [5.82, 0.86, 13.11], [7.82, 4.9, 10.59], [9.73, 4.64, 3.56], [2.3, 12.72, 0.41], [8.99, 7.66, 14.66], [1.48, 3.51, 8.9], [14.64, 5.96, 10.63], [13.26, 13.69, 12.29], [2.86, 9.14, 1.06], [10.83, 13.69, 14.63], [7.95, 1.46, 3.81], [6.87, 0.53, 1.7], [0.08, 13.72, 0.67], [8.11, 0.29, 7.11], [4.67, 3.34, 9.7], [0.1, 5.57, 0.69], [4.73, 7.11, 9.72], [10.41, 5.3, 12.69]], "S": [[8.75, 5.5, 14.27], [1.56, 5.71, 9.37], [6.57, 10.77, 6.74], [14.4, 2.59, 8.84], [2.62, 2.48, 10.52], [9.97, 2.43, 3.87], [3.31, 12.09, 6.33], [3.74, 1.48, 13.74], [5.56, 13.66, 13.81], [7.11, 4.98, 8.47], [4.65, 0.48, 2.08], [7.38, 8.7, 13.42], [3.48, 8.44, 11.18], [7.5, 13.36, 2.23], [8.39, 14.55, 4.99], [9.35, 6.59, 10.83], [6.57, 8.68, 9.66]], "Sb": [[4.41, 10.51, 7.85], [13.09, 8.72, 7.74], [1.41, 10.55, 9.74], [3.72, 5.67, 2.58], [8.99, 9.04, 11.61], [4.66, 12.62, 4.3]], "Te": [[3.6, 14.41, 9.9], [7.36, 5.01, 2.71], [0.37, 8.12, 1.51], [1.83, 5.4, 13.57], [1.76, 0.77, 6.27], [2.59, 3.38, 6.53], [8.73, 8.07, 2.26], [5.53, 5.18, 11.74], [11.1, 8.66, 13.49], [11.66, 0.7, 13.09], [13.84, 9.91, 10.86], [1.62, 3.96, 2.23], [11.9, 12.41, 10.49], [5.66, 10.33, 0.97], [3.94, 6.83, 14.87], [9.9, 14.46, 10.49], [5.09, 12.1, 10.23], [6.18, 1.13, 10.55], [5.65, 1.13, 7.08], [0.77, 14.57, 12.09], [2.31, 10.71, 13.64], [8.8, 12.63, 13.37], [12.63, 6.28, 9.09], [7.75, 1.86, 14.58], [0.89, 13.31, 9.22], [14.69, 13.8, 3.22], [9.77, 2.13, 7.91], [9.87, 10.4, 5.21], [12.99, 7.55, 5.08], [9.35, 3.07, 11.56], [0.19, 7.81, 12.42], [2.34, 11.73, 2.85], [12.45, 11.35, 4.55], [14.85, 5.55, 5.46], [13.1, 12.15, 14.49], [12.77, 0.76, 2.56], [8.66, 13.08, 8.4], [6.4, 3.18, 5.16], [11.86, 5.37, 2.27], [9.95, 9.41, 7.94], [11.79, 3.38, 0.34], [10.47, 14.24, 2.19], [14.12, 3.86, 12.11], [13.81, 12.34, 6.73], [4.03, 7.14, 6.25], [12.44, 14.78, 6.95], [0.24, 1.08, 14.52], [10.09, 5.85, 5.87], [13.38, 3.28, 4.95], [2.45, 7.86, 3.89], [9.92, 10.59, 2.0], [6.75, 7.05, 5.71], [6.02, 10.19, 3.71], [0.86, 9.33, 7.21]]}}, "density": {"method": "The volume that VASP's r²SCAN+rVV10 gave after the learned potential's quench.", "known_error": "It was about 4% under the measured density in 32 chalcogenide glasses and films.", "g_per_cm3": 4.97}, "thermal_conductivity": {"method": "Calculated by the harmonic theory of Allen and Feldman, in r²SCAN+rVV10 without spin, by our plane-wave PAW DFT code. That relaxed the cell's atoms again at its volume, to 0.003 eV/Å, and found its force constants by perturbation theory, at 300 eV and Γ. They were interpolated to 4×4×4 wavevectors, with the long-ranged forces of the Born charges. A mode's diffusivity sums its couplings to the others by the heat flux, and we gave that sum's delta function a Gaussian's standard deviation of 0.33 meV, which is four spacings of the lower half of the modes. The modes have Bose–Einstein statistics, and the structure is frozen at every temperature. Anharmonicity, the long free paths of sound waves, any electrons' heat and a film's interfaces are left out.", "known_error": "It usually reads low, and it failed its check on changes. For about 35 chalcogenide glasses and films at room temperature, it gave a median of about 0.75 of the measured value, and 0.6 to 1.15 for eight in ten. Most bulk selenides read about 0.7, as did Ge₂Sb₂Te₅, the best-measured film, while one laboratory's films and two Te-rich glasses mostly read high. It followed the changes among bulk Ge–Ga–Se glasses, but among like tellurides it did worse than assuming none. Other temperatures are unchecked, and many such glasses soften or crystallise below 600 K.", "at_300_k_w_per_m_k": 0.124, "along_x_y_and_z_at_300_k_w_per_m_k": [0.125, 0.112, 0.136], "by_temperature_w_per_m_k": {"100 K": 0.116, "150 K": 0.121, "200 K": 0.123, "250 K": 0.124, "300 K": 0.124, "400 K": 0.125, "500 K": 0.125, "600 K": 0.125}}, "dielectric_response": {"method": "Perturbation theory in r²SCAN+rVV10 by our DFT code, on one shifted k-point, with the ions' part from the harmonic modes at Γ. One soft mode can dominate that part in a cell.", "known_error": "These weren't checked against measurements, and defect levels in a quenched cell's gap can inflate them. In 99 chalcogenide cells the electronic constant was a median 6% above that of a method in VASP, and the static one 9%. In this cell, the program warned that the k-points may be too few for this response.", "electronic_dielectric_constant": 13.4, "static_dielectric_constant": 24.2, "mean_born_charges_e": {"Ge": 2.34, "S": -2.2, "Sb": 2.59, "Te": -0.68}}, "run_times": ["r²SCAN+rVV10 relaxation, perturbation theory with a field and Allen–Feldman sums in our DFT code (102 atoms): 2,585 s on 16 vCPUs (AMD EPYC)."]}